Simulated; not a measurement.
{"formula": "LaNi2Sn", "space_group": "Pmma", "property": "optical response and colour of a metal", "method": {"name": "r²SCAN", "program": "dft", "known_error": "In our tests on 21 metals, its reflectance near 633 nm missed the measured one by 4 percentage points in the median, but by 19 to 28 in copper, TiN and AuAl₂, and in an earlier test by 38 in VN."}, "notes": ["The spectrum is that of independent particles, without local fields or spin–orbit coupling. The free electrons' damping isn't calculated, but taken as 0.1 eV. The transitions between bands are smeared by 0.1 eV, and their lifetimes, which would smooth peaks and dips, are left out.", "A reflectance is a flat surface's at normal incidence, and the colour is that of its mirror reflection in daylight. They and ε are means over polarisations. The film is free-standing and has that mean ε, and the sunlight is AM1.5G. The sphere is far smaller than the wavelength, and a value for a range is a mean over photon energy.", "The lowest plasmon is taken as the first energy at which ε₁ rises through zero with an ε₂ under 2, or under 5 if that zero is sharp. The strongest peak of energy loss can lie far higher. Over 8 eV ε₁ often grazes zero, so the plasmon can be many eV wide, and another zero could have counted. Its energy hasn't been tested against measurement."], "caution": "The crystal's structure or ground state is in some doubt; see the notes after the results.", "structure": {"cell": {"a": 5.36, "b": 4.102, "c": 7.195}, "sites": [["La", "2e", 0.25, 0, 0.2804], ["Ni", "2b", 0, 0.5, 0], ["Ni", "2e", 0.25, 0, 0.905], ["Sn", "2f", 0.25, 0.5, 0.6873]], "relaxed_in": "r²SCAN", "starting_structure": "a calculated one from the Alexandria database"}, "values": {"unscreened_plasma_energy_of_free_electrons_eV": 3.58, "least_unscreened_plasma_energy_over_polarisations_eV": 3.1, "polarisation_of_plasmon_and_onset": "along b", "lowest_plasmon_eV": 12.41, "interband_onset_eV": null, "reflectance_percent": {"450 nm": 48, "550 nm": 52, "633 nm": 51, "650 nm": 51}, "permittivity_at_633_nm": {"ε1": -0.33, "ε2": 16}, "interband_ε2": {"0.5 eV": 83, "0.75 eV": 52, "1 eV": 35, "1.25 eV": 25, "1.5 eV": 19, "2 eV": 16, "3 eV": 11, "5 eV": 7.1}, "plasmonic_quality_−ε1/ε2_at_633_nm": 0.02, "colour_CIELAB": {"L*": 77, "a*": -3, "b*": 3, "C*": 4}, "sunlight_absorbed_by_an_opaque_piece_percent": 41, "daylight_through_a_10_nm_film_percent": 27, "width_of_hyperbolic_range_eV": 0.0, "absorption_of_a_small_sphere_in_water_um2_per_um3": {"400 to 700 nm": 19, "700 to 1350 nm": 6.4}, "mean_interband_ε2_from_800_to_2500_nm": 39}, "ground_state": {"method": "r²SCAN", "program": "dft", "energy_above_hull_meV_per_atom": 21, "magnetic_order": "none"}, "notes_on_the_results": {"notes": ["The free electrons' plasma energy is 3.58 eV (3.4 along a, 4.2 along b and 3.1 along c). The plasmon is given for light polarised along b, where the crystal conducts best. That polarisation's ε₁ first rises through zero at 3.42 eV, but with an ε₂ of 8.9 that is too damped to count as a plasmon. The lowest zero that is sharp, or has little loss, is the plasmon at 12.41 eV.", "For light polarised along b, the ε₂ of the transitions between bands is already over 1 at 0.3 eV, the lowest energy that is looked at, so no onset is given. A clear window, in which it stays under 1 just above the plasmon, is looked for only where the plasmon lies under 5 eV.", "At 633 nm, by axis, ε is −0.27 + 15i along a, −2.5 + 14i along b and 1.8 + 20i along c. Depending on the polarisation, it reflects 50% along a, 52% along b and 52% along c, a contrast of 2 points.", "The absorption of a small sphere of it in water has no strong, clear peak between 0.5 and 5 eV, but rises to 73 μm² per μm³ by 5 eV. The sphere's plasmon needs ε₁ near −3.5 and a small ε₂.", "From 1.82 eV to 2.33 eV, ε₁ is negative for one polarisation and positive for another, and that is the widest of several such stretches. But to count as hyperbolic it has to be larger in size than ε₂ in both, and no such range is 0.05 eV wide. Within that stretch it comes nearest at 2.16 eV, where ε is −1.5 + 15i along a, −2.2 + 14i along b and 2.1 + 20i along c.", "Local fields would change ε most for light polarised perpendicular to its layers. r²SCAN misplaces the f levels of La, so the transitions from or to them are unreliable.", "The remaining notes are on the crystal's structure and ground state.", "Learned potentials relaxed some other structures of this formula and put them higher, and DFT didn't calculate them, so one may still be lower."]}, "run_times": {"this_property": ["r²SCAN single point with independent-particle optics (8 atoms, 378 k-points, 90 empty bands): 31 min on 4 vCPUs (AMD EPYC)."]}}